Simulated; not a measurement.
{"molecule": "IrO2Cl", "what": "How chlorodioxoiridium ionises, takes up an electron and breaks into ions, in the gas", "formula": "ClIrO2", "about": "Each species is calculated as one molecule in vacuum, in its lowest form found. Molecules are chosen to fill series, and some have never been made.", "series": ["The ions of MO2Cl, in the gas", "The ions of IrO2X, in the gas", "The ions of IrOₙCl, in the gas", "The ions of IrO2Clₙ, in the gas", "Ions by the loss of O from MO2Cl, in the gas", "Ions by the loss of O from IrO2X, in the gas", "Ions by the loss of O from IrO2Clₙ, in the gas", "Ions by the loss of Cl from MO2Cl, in the gas", "Ions by the loss of X from IrO2X, in the gas", "Ions by the loss of Cl from IrOₙCl, in the gas"], "method": {"program": "PySCF 2.15.1, with density fitting. Our own code converges most of its orbitals, by direct minimisation, moves the atoms, and does some of its sums in a faster order.", "structures": "Relaxed in ωB97X-D3(BJ) and def2-TZVP (def2-SVP on C and H past 12 atoms), with core potentials beyond Kr, and with diffuse s and p functions for an anion. Differences of its forces gave the harmonic vibrations. Hirshfeld's charges and spins rest on spherical, spin-restricted Hartree–Fock atoms in their ground configurations, with fractional fillings.", "search": "A neutral's shapes, conformers and spins were searched with the learned potential OrbMol-v2, and then with DFT. Each ion was relaxed in its likely spins, first in def2-SVP, from the neutral's structure, from forms that the potential proposed and, with up to 8 atoms, from stretched and bent ones. It's the lowest form that any start reached, even if its bonds changed. Other isomers weren't searched for, and may lie lower.", "energies": "Differences of single points on those structures, with all electrons and scalar relativity (X2C), in x2c-TZVPPall with diffuse s, p and d functions (on H, x2c-TZVPall with a diffuse s). Each electronic state is the lowest found in ωB97X-D3(BJ), and the other methods start from it. Open shells are unrestricted, and so is a singlet where that was found to lower it. The main method is ωB97M-V, whose VV10 term is added after convergence, and B2GP-PLYP is a double hybrid. Each species has the spin that is lowest in ωB97M-V, unless all three other functionals put another lower. PBE0, and r²SCAN more so, tend to spread a hole or an extra electron too widely, which makes such ions too stable. An anion counts only if it holds its electron, in ωB97M-V and at its own structure, since the energy of one that doesn't depends on the basis.", "CCSD(T)": "On BHandHLYP's determinant of the same state, in x2c-QZVPPall with diffuse s to f functions (on H, x2c-TZVPPall with diffuse s and p). The empty orbitals are cut to the natural ones with fillings over about 10⁻⁴, and MP2 adds the rest. The valence is correlated, with the outer core of groups 1 to 12 and the filled d shell of groups 13 and 14. It isn't extrapolated to a complete basis.", "shared_terms": "Every method's value includes the same spin–orbit shift, from two-component X2C with Boettger's screening, in a split-valence basis, with 30% exact and 70% non-collinear Slater exchange, whose spin part is scaled where a transition metal's spin would otherwise change. In tests that scaling itself lowered a state by up to 0.14 eV (2% of an ionisation energy), and which states had it isn't recorded. The shift can also miss much of a degenerate level's lowering, which matters most in small radicals of heavy metals. Adiabatic values and thresholds are for 0 K, with the same unscaled zero-point energies. Vertical ones have none. An affinity is positive where the anion lies below the neutral."}, "checks_against_measurements": ["On 24 measured vertical ionisation energies of transition metals' compounds (d⁰ and d¹⁰ halides and oxides, metallocenes and two carbonyls), ωB97M-V is off by a mean of 0.22 eV (2.3%), which passes the limit of 5% that was set beforehand, as do its trends. It had no case like this one, so this counts as unchecked.", "On 23 measured adiabatic ionisation energies of transition metals' compounds (small oxides, carbonyls, Cp compounds and three monofluorides), ωB97M-V is off by a mean of 0.22 eV (2.9%), which passes the limit of 5% that was set beforehand, as do its trends. It had no case like this one, so this counts as unchecked.", "On 36 measured adiabatic electron affinities of transition metals' compounds (mostly oxides and carbonyls, with only two halides), ωB97M-V is off by a mean of 0.20 eV (9.8%), which passes the limit of 12% that was set beforehand, as do its trends. It had no case like this one, so this counts as unchecked.", "On 14 measured vertical detachment energies (two thirds of them of metal halides' closed-shell anions), ωB97M-V is off by a mean of 0.13 eV (2.7%), but that is too few to judge. It gave no value for 1 more. Its mean signed error is -2.0%, and its largest is 0.22 eV. Its differences between related molecules are 17% off, and 5 of the 5 that are clearly not zero have the right sign. The other methods' mean errors are PBE0-D3(BJ) 11.1% on 14, r²SCAN-D4 15.0% on 14, B2GP-PLYP-D3(BJ) 5.4% on 14, CCSD(T) 1.2% on 14.", "On 16 measured thresholds of dissociative ionisation (of halomethanes, three hydrides and three carbonyls), ωB97M-V is off by a mean of 0.25 eV (2.1%), which passes the limit of 3% that was set beforehand, as do its trends. It had no case like this one, so this counts as unchecked.", "Vertical affinities and the other thresholds have no check of their own."], "check_of_the_search": "120 of these molecules, of up to 25 atoms, were drawn at random and calculated again from other starts, with twice the search. Of 63 main-group ones, 59 kept their ionisation energies and adiabatic affinity within 0.05 eV (about 0.5% of an ionisation energy), and in 1 a value changed by over 0.2 eV or only one search found the ion. Of 57 with a transition metal, 54 kept their ionisation energies and adiabatic affinity within 0.05 eV (about 0.5% of an ionisation energy), and in none a value changed by over 0.2 eV or only one search found the ion.", "check_in_a_second_code": "Psi4 1.11 repeated ωB97M-V's single points for 56 small molecules drawn at random, from its own first guess and with no search for the electronic state. Of 99 adiabatic ionisation energies and affinities, 88 agree within 0.02 eV (about 0.2% of an ionisation energy, or 1% of an affinity), and 9 differ by over 0.1 eV. In 8 of those Psi4's total energies are the higher, as they would be if it stopped in a higher state. The median difference is 0.3 meV. ", "doubts": ["Some of these results are doubtful; see the notes after them."], "ionisation": {"vertical_ionisation_energy": {"eV": {"ωB97M-V": 10.74, "PBE0-D3(BJ)": 10.54, "r²SCAN-D4": 10.25, "B2GP-PLYP-D3(BJ)": 11.35, "CCSD(T)": 10.52}, "agreement": "They agree on its sign, and span 1.10 eV (10% of ωB97M-V's).", "of_which_eV": {"spin–orbit": -0.04}}, "adiabatic_ionisation_energy": {"eV": {"ωB97M-V": 10.52, "PBE0-D3(BJ)": 10.33, "r²SCAN-D4": 10.07, "B2GP-PLYP-D3(BJ)": 10.83, "CCSD(T)": 10.41}, "agreement": "They agree on its sign, and span 0.76 eV (7% of ωB97M-V's).", "of_which_eV": {"zero-point": 0.0, "spin–orbit": -0.06}}, "the_ion's_relaxation_from_the_neutral's_structure_in_ωB97M-V_eV": -0.2, "the_orbital_that_is_emptied_in_ωB97M-V": {"percent_on": {"Ir 5d": 43, "Cl 3p": 38, "O 2p": 18}, "rms_radius_Å": 1.7, "without_that_electron_it_is_a": "doublet"}}, "attachment": {"vertical_electron_affinity": {"eV": {"ωB97M-V": 2.36, "PBE0-D3(BJ)": 2.25, "r²SCAN-D4": 2.03, "B2GP-PLYP-D3(BJ)": 1.81, "CCSD(T)": 1.95}, "agreement": "They agree on its sign, and span 0.55 eV (23% of ωB97M-V's).", "of_which_eV": {"spin–orbit": 0.02}}, "adiabatic_electron_affinity": {"eV": {"ωB97M-V": 2.77, "PBE0-D3(BJ)": 2.67, "r²SCAN-D4": 2.55, "B2GP-PLYP-D3(BJ)": 2.38, "CCSD(T)": 2.51}, "agreement": "They agree on its sign, and span 0.39 eV (14% of ωB97M-V's).", "of_which_eV": {"zero-point": 0.03, "spin–orbit": 0.02}}, "anion's_vertical_detachment_energy": {"eV": {"ωB97M-V": 3.13, "PBE0-D3(BJ)": 2.97, "r²SCAN-D4": 2.75, "B2GP-PLYP-D3(BJ)": 3.36, "CCSD(T)": 2.97}, "agreement": "They agree on its sign, and span 0.61 eV (19% of ωB97M-V's).", "of_which_eV": {"spin–orbit": 0.02}}, "the_ion's_relaxation_from_the_neutral's_structure_in_ωB97M-V_eV": -0.39, "the_extra_electron's_orbital_in_the_relaxed_anion_in_ωB97M-V": {"percent_on": {"O 2p": 51, "Ir 5d": 47}, "rms_radius_Å": 1.4, "note": "One of the two states is a broken-symmetry singlet, which can make this orbital too local.", "without_that_electron_it_is_a": "singlet"}}, "breaking": {"a_threshold_is": "The least energy that an electron has to bring, for two parts at rest in their lowest forms. An ion can appear later than that, since no barrier or rate of breaking is calculated, and attachment happens only at the molecule's resonances, which aren't calculated either. A negative threshold means that the step gives out energy. To break a bond into neutrals or an ion pair, an electron usually has to excite the molecule first, which can take several eV more than the energy given. Only the breaks that are listed were calculated, and another, such as one within a ligand or the loss of H2 or HX, may need less.", "breaks": [{"parts": [{"species": "IrOCl", "name": "chlorooxoiridium", "spins": {"IrOCl": "singlet", "IrOCl⁺": "doublet", "IrOCl⁻": "doublet"}, "in_ωB97M-V_eV": {"adiabatic ionisation energy": 10.07, "adiabatic electron affinity": 2.69}}, {"species": "O", "name": "oxygen atom", "spins": {"O": "triplet", "O⁺": "quartet", "O⁻": "doublet"}, "in_ωB97M-V_eV": {"adiabatic ionisation energy": 13.79, "adiabatic electron affinity": 1.47}}], "thresholds": [{"bond dissociation energy at 0 K": "IrO2Cl → IrOCl + O", "eV": {"ωB97M-V": 4.56, "PBE0-D3(BJ)": 4.77, "r²SCAN-D4": 5.23, "B2GP-PLYP-D3(BJ)": 5.06, "CCSD(T)": 4.84}, "agreement": "They agree on its sign, and span 0.67 eV (15% of ωB97M-V's).", "of_which_eV": {"zero-point": -0.1, "spin–orbit": -0.26}}, {"dissociative ionisation": "e⁻ + IrO2Cl → IrOCl⁺ + O + 2 e⁻", "eV": {"ωB97M-V": 14.63, "PBE0-D3(BJ)": 14.74, "r²SCAN-D4": 15.18, "B2GP-PLYP-D3(BJ)": 15.25, "CCSD(T)": 14.99}, "agreement": "They agree on its sign, and span 0.62 eV (4% of ωB97M-V's).", "of_which_eV": {"zero-point": -0.09, "spin–orbit": -0.05}, "dissociation_energy_of_IrO2Cl⁺_into_these_in_ωB97M-V_eV": 4.11}, {"dissociative ionisation": "e⁻ + IrO2Cl → IrOCl + O⁺ + 2 e⁻", "eV": {"ωB97M-V": 18.35, "PBE0-D3(BJ)": 18.6, "r²SCAN-D4": 18.92, "B2GP-PLYP-D3(BJ)": 18.71, "CCSD(T)": 18.34}, "agreement": "They agree on its sign, and span 0.58 eV (3% of ωB97M-V's).", "of_which_eV": {"zero-point": -0.1, "spin–orbit": -0.26}, "dissociation_energy_of_IrO2Cl⁺_into_these_in_ωB97M-V_eV": 7.83}, {"dissociative attachment": "e⁻ + IrO2Cl → IrOCl⁻ + O", "eV": {"ωB97M-V": 1.87, "PBE0-D3(BJ)": 2.11, "r²SCAN-D4": 2.63, "B2GP-PLYP-D3(BJ)": 2.64, "CCSD(T)": 2.24}, "agreement": "They agree on its sign, and span 0.77 eV (41% of ωB97M-V's).", "of_which_eV": {"zero-point": -0.11, "spin–orbit": -0.22}, "dissociation_energy_of_IrO2Cl⁻_into_these_in_ωB97M-V_eV": 4.64}, {"dissociative attachment": "e⁻ + IrO2Cl → IrOCl + O⁻", "eV": {"ωB97M-V": 3.09, "PBE0-D3(BJ)": 3.4, "r²SCAN-D4": 3.74, "B2GP-PLYP-D3(BJ)": 3.68, "CCSD(T)": 3.44}, "agreement": "They agree on its sign, and span 0.65 eV (21% of ωB97M-V's).", "of_which_eV": {"zero-point": -0.1, "spin–orbit": -0.26}, "dissociation_energy_of_IrO2Cl⁻_into_these_in_ωB97M-V_eV": 5.86}, {"ion pair": "e⁻ + IrO2Cl → IrOCl⁺ + O⁻ + e⁻", "eV": {"ωB97M-V": 13.16, "PBE0-D3(BJ)": 13.37, "r²SCAN-D4": 13.69, "B2GP-PLYP-D3(BJ)": 13.88, "CCSD(T)": 13.6}, "agreement": "They agree on its sign, and span 0.72 eV (5% of ωB97M-V's).", "of_which_eV": {"zero-point": -0.09, "spin–orbit": -0.05}}]}, {"parts": [{"species": "IrO2", "name": "iridium dioxide", "spins": {"IrO2": "doublet", "IrO2⁺": "singlet", "IrO2⁻": "singlet"}, "in_ωB97M-V_eV": {"adiabatic ionisation energy": 10.64, "adiabatic electron affinity": 3.5}}, {"species": "Cl", "name": "chlorine atom", "spins": {"Cl": "doublet", "Cl⁺": "triplet", "Cl⁻": "singlet"}, "in_ωB97M-V_eV": {"adiabatic ionisation energy": 12.99, "adiabatic electron affinity": 3.59}}], "thresholds": [{"bond dissociation energy at 0 K": "IrO2Cl → IrO2 + Cl", "eV": {"ωB97M-V": 3.33, "PBE0-D3(BJ)": 3.49, "r²SCAN-D4": 3.78, "B2GP-PLYP-D3(BJ)": 3.54, "CCSD(T)": 3.43}, "agreement": "They agree on its sign, and span 0.45 eV (14% of ωB97M-V's).", "of_which_eV": {"zero-point": -0.06, "spin–orbit": 0.04}}, {"dissociative ionisation": "e⁻ + IrO2Cl → IrO2⁺ + Cl + 2 e⁻", "eV": {"ωB97M-V": 13.96, "PBE0-D3(BJ)": 14.05, "r²SCAN-D4": 14.17, "B2GP-PLYP-D3(BJ)": 13.75, "CCSD(T)": 13.77}, "agreement": "They agree on its sign, and span 0.42 eV (3% of ωB97M-V's).", "of_which_eV": {"zero-point": -0.06, "spin–orbit": -0.14}, "dissociation_energy_of_IrO2Cl⁺_into_these_in_ωB97M-V_eV": 3.45}, {"dissociative ionisation": "e⁻ + IrO2Cl → IrO2 + Cl⁺ + 2 e⁻", "eV": {"ωB97M-V": 16.31, "PBE0-D3(BJ)": 16.46, "r²SCAN-D4": 16.8, "B2GP-PLYP-D3(BJ)": 16.43, "CCSD(T)": 16.33}, "agreement": "They agree on its sign, and span 0.49 eV (3% of ωB97M-V's).", "of_which_eV": {"zero-point": -0.06, "spin–orbit": 0.07}, "dissociation_energy_of_IrO2Cl⁺_into_these_in_ωB97M-V_eV": 5.8}, {"dissociative attachment": "e⁻ + IrO2Cl → IrO2⁻ + Cl", "eV": {"ωB97M-V": -0.18, "PBE0-D3(BJ)": 0.03, "r²SCAN-D4": 0.27, "B2GP-PLYP-D3(BJ)": 0.11, "CCSD(T)": -0.17}, "agreement": "They disagree on its sign, and span 0.45 eV (250% of ωB97M-V's).", "of_which_eV": {"zero-point": -0.06, "spin–orbit": -0.01}, "dissociation_energy_of_IrO2Cl⁻_into_these_in_ωB97M-V_eV": 2.6}, {"dissociative attachment": "e⁻ + IrO2Cl → IrO2 + Cl⁻", "eV": {"ωB97M-V": -0.26, "PBE0-D3(BJ)": -0.03, "r²SCAN-D4": 0.21, "B2GP-PLYP-D3(BJ)": 0.03, "CCSD(T)": -0.1}, "agreement": "They disagree on its sign, and span 0.47 eV (181% of ωB97M-V's).", "of_which_eV": {"zero-point": -0.06, "spin–orbit": 0.08}, "dissociation_energy_of_IrO2Cl⁻_into_these_in_ωB97M-V_eV": 2.51}, {"ion pair": "e⁻ + IrO2Cl → IrO2⁺ + Cl⁻ + e⁻", "eV": {"ωB97M-V": 10.38, "PBE0-D3(BJ)": 10.53, "r²SCAN-D4": 10.6, "B2GP-PLYP-D3(BJ)": 10.24, "CCSD(T)": 10.25}, "agreement": "They agree on its sign, and span 0.36 eV (3% of ωB97M-V's).", "of_which_eV": {"zero-point": -0.06, "spin–orbit": -0.1}}]}], "notes": ["In ωB97M-V the lowest dissociative ionisation here is e⁻ + IrO2Cl → IrO2⁺ + Cl + 2 e⁻, at 13.96 eV. It's the lowest in the other methods too.", "In ωB97M-V the lowest dissociative attachment here is e⁻ + IrO2Cl → IrO2 + Cl⁻, at -0.26 eV. Another is lower in CCSD(T)."]}, "structures": [{"species": "IrO2Cl", "spin": "singlet", "spins_relaxed": ["singlet", "triplet", "quintet"], "electronic_energies_of_other_low_spins_over_this_one_eV": {"triplet": {"ωB97M-V": 0.57, "PBE0-D3(BJ)": 0.45, "r²SCAN-D4": 0.4, "B2GP-PLYP-D3(BJ)": 1.01}}, "starts_relaxed": {"by the learned potential": 30, "by DFT": 15}, "in_ωB97X-D3(BJ)": {"parts": [{"part": "Ir", "count": 1, "Hirshfeld_charge_e": 0.54}, {"part": "O", "count": 2, "distances_Å": {"Ir–O": 1.665}, "Hirshfeld_charge_e": -0.21}, {"part": "Cl", "count": 1, "distances_Å": {"Ir–Cl": 2.214}, "Hirshfeld_charge_e": -0.12}], "angles_degrees": {"Cl–Ir–O": [111], "O–Ir–O": [139]}, "zero_point_energy_eV": 0.202, "harmonic_wavenumbers_cm⁻¹": "175 224 286 426 1044 1104", "atoms_Å": "Ir 0.000 0.000 0.000; O 0.719 -1.179 -0.930; O -0.167 1.656 0.005; Cl -1.035 -0.896 1.739"}}, {"species": "IrO2Cl⁺", "spin": "doublet", "⟨S²⟩_in_ωB97M-V": 0.76, "spins_relaxed": ["doublet", "quartet"], "starts_relaxed": {"by the learned potential": 24, "by DFT": 15}, "in_ωB97X-D3(BJ)": {"parts": [{"part": "Ir", "count": 1, "Hirshfeld_charge_e": 0.84, "Hirshfeld_spin": 0.41}, {"part": "O", "count": 2, "distances_Å": {"Ir–O": 1.651}, "Hirshfeld_charge_e": -0.04, "Hirshfeld_spin": 0.14}, {"part": "Cl", "count": 1, "distances_Å": {"Ir–Cl": 2.128}, "Hirshfeld_charge_e": 0.23, "Hirshfeld_spin": 0.32}], "angles_degrees": {"Cl–Ir–O": [116], "O–Ir–O": [128]}, "zero_point_energy_eV": 0.198, "harmonic_wavenumbers_cm⁻¹": "153 176 295 496 960 1122", "atoms_Å": "Ir 0.000 0.000 0.000; O 0.769 -1.044 -1.021; O -0.121 1.642 -0.114; Cl -0.963 -0.886 1.679"}}, {"species": "IrO2Cl⁻", "spin": "doublet", "⟨S²⟩_in_ωB97M-V": 0.76, "spins_relaxed": ["doublet", "quartet"], "starts_relaxed": {"by the learned potential": 44, "by DFT": 16}, "in_ωB97X-D3(BJ)": {"parts": [{"part": "Ir", "count": 1, "Hirshfeld_charge_e": 0.17, "Hirshfeld_spin": 0.56}, {"part": "O", "count": 2, "distances_Å": {"Ir–O": 1.725}, "Hirshfeld_charge_e": -0.42, "Hirshfeld_spin": 0.23}, {"part": "Cl", "count": 1, "distances_Å": {"Ir–Cl": 2.271}, "Hirshfeld_charge_e": -0.33, "Hirshfeld_spin": -0.01}], "angles_degrees": {"Cl–Ir–O": [117], "O–Ir–O": [126]}, "zero_point_energy_eV": 0.177, "harmonic_wavenumbers_cm⁻¹": "152 178 261 375 901 987", "atoms_Å": "Ir 0.000 0.000 0.000; O 0.805 -1.074 -1.084; O -0.086 1.718 -0.132; Cl -1.053 -0.943 1.777"}}], "notes_on_the_results": {"doubts": ["ωB97M-V is 0.43 eV from CCSD(T) for e⁻ + IrO2Cl → IrOCl⁺ + O⁻ + e⁻ (and over 0.35 eV for the vertical electron affinity and 3 more thresholds), so the main value is unsure.", "CCSD(T) is unsure, since its triples move it by 0.84 eV for e⁻ + IrO2Cl → IrOCl⁻ + O (and over 0.6 eV for 3 more thresholds).", "The double hybrid lies 0.61 eV outside the other functionals' range for the vertical ionisation energy. Either side may be wrong, as where one determinant describes a species badly.", "In the reference determinant of B2GP-PLYP-D3(BJ), IrO2Cl⁺ is a mixture of spins (⟨S²⟩ is 0.91, against 0.75 for a pure doublet), which makes B2GP-PLYP-D3(BJ) less sure.", "In the reference determinant of CCSD(T), IrOCl is a mixture of spins (⟨S²⟩ is 0.26, against 0.00 for a pure singlet), which makes CCSD(T) less sure.", "In the reference determinant of B2GP-PLYP-D3(BJ), IrOCl⁺ is a mixture of spins (⟨S²⟩ is 0.99, against 0.75 for a pure doublet), which makes B2GP-PLYP-D3(BJ) less sure.", "The quartet of IrOCl⁻ lies too close to its doublet to be sure of its spin.", "In the reference determinant of B2GP-PLYP-D3(BJ), IrOCl⁻ is a mixture of spins (⟨S²⟩ is 1.02, against 0.75 for a pure doublet), which makes B2GP-PLYP-D3(BJ) less sure.", "In the reference determinant of B2GP-PLYP-D3(BJ), IrO2Cl⁺ at the neutral's structure is a mixture of spins (⟨S²⟩ is 0.96, against 0.75 for a pure doublet), which makes B2GP-PLYP-D3(BJ) less sure.", "In ωB97M-V, IrO2Cl at the anion's structure is a mixture of spins (⟨S²⟩ is 0.47, against 0.00 for a pure singlet), and no energy is corrected for that."]}, "run_times": ["search over shapes, conformers and spins, with the learned potential OrbMol-v2, 3 runs (3 to 4 atoms): 14 to 24 s each on 4 vCPUs (AMD EPYC).", "ωB97X-D3(BJ) relaxations of a neutral species, with its vibrations, and its single points in four functionals and with spin–orbit coupling, and its ions at that structure, its Hartree–Fock orbitals and its dipole in small fields, in PySCF, 5 runs (1 to 4 atoms): 20 to 1,108 s each on 4 vCPUs (AMD EPYC).", "CCSD(T) in a quadruple-zeta basis, in PySCF, 6 runs (4 atoms): 107 to 920 s each on 16 vCPUs (AMD EPYC).", "search over the ions' shapes, conformers and spins, with the learned potential OrbMol-v2, 3 runs (3 to 4 atoms): 20 to 27 s each on 4 vCPUs (AMD EPYC).", "ωB97X-D3(BJ) relaxations of a cation, with its vibrations, and its single points in four functionals and with spin–orbit coupling, in PySCF, 5 runs (1 to 4 atoms): 7 to 1,010 s each on 4 vCPUs (AMD EPYC, Intel Xeon).", "ωB97X-D3(BJ) relaxations of an anion, with its vibrations, and its single points in four functionals and with spin–orbit coupling, in PySCF, 5 runs (1 to 4 atoms): 10 to 1,030 s each on 4 vCPUs (AMD EPYC).", "CCSD(T) in a quadruple-zeta basis, in PySCF, 12 runs (3 atoms): 68 to 537 s each on 8 vCPUs (AMD EPYC, Intel Xeon).", "CCSD(T) in a quadruple-zeta basis, in PySCF, 6 runs (1 atoms): 5 to 10 s each on 4 vCPUs (AMD EPYC).", "a repeat of a neutral's Hartree–Fock orbitals, in PySCF (4 atoms): 21 s on 16 vCPUs (AMD EPYC).", "a repeat of two charges' ωB97M-V single points, for the orbital between them, in PySCF (4 atoms): 53 s on 4 vCPUs (AMD EPYC)."]}